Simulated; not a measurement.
{"conductor": "Ru2Al3 (Os2Al3 type)", "space_group": "I4/mmm (139)", "shape": "a free-standing wire along [100]", "atoms_in_the_bare_cut's_repeat": "Al9Ru6", "nominal_diameter_nm_at_r²SCAN's_lattice": 0.92, "series": ["The wires of Ru2Al3 (Os2Al3 type) along [100]", "Conductors' bare wires of about 0.8 nm in diameter"], "about": "The ballistic conductance counts the channels that are open along the current, with the atoms at rest. It's the most that this perfect periodic structure could pass, with ideal contacts, and isn't a resistivity: a real line conducts far less once it's longer than a mean free path, and roughness can scatter its surface's states most.", "method": "Plane-wave PAW DFT in VASP, in r²SCAN, PBEsol, RPBE and PBEsol+SOC, at 450 eV, with the datasets Al and Ru_pv, about 11 Å of vacuum and no dipole correction. The structure is r²SCAN's, and in PBEsol and RPBE it's scaled evenly to that method's own bulk volume, without being relaxed again. PBEsol+SOC adds spin–orbit coupling to PBEsol's converged potential, without further self-consistency. The self-consistent run, which gives the work function, has a Gaussian smearing of 0.06 eV, and k-points that span 60 Å or more. In its fixed potential we took the bands and their slopes at 57 k-points in r²SCAN, on a mesh that is 3 times as fine near the Fermi level. Our own script then continued each level linearly across its cell of that mesh, found the chemical potential at 300 K, and averaged the number of open channels over the electrons' energies. The bulk's values are calculated likewise, along the same direction. The nominal diameter and cross-section are those of a cylinder that holds the conductor's atoms at the bulk's mean volume for an atom. The excess energy is at 0 K, over as much of the bulk crystal as its atoms make. 1 fΩ m² is 10⁻¹⁵ Ω m², and one quantum is 77.5 µS.", "structure_found_by": "Of the round cuts of about this diameter through the crystal, we took the one that breaks the fewest bonds for its girth and keeps near the formula, by a count of bonds and not by DFT. It keeps r²SCAN's bulk lattice along its axis, in the shortest repeat. PBEsol relaxed all its atoms, both as cut and from a shaken start with no symmetry. The shaken one ended no lower, to within 6 meV, so r²SCAN then relaxed the other. Longer repeats and other packings weren't searched, so it needn't be the lowest form, and a real wire might reconstruct or break up. r²SCAN's relaxation has 0.1 eV of smearing, and k-points that span 80 Å or more. With those it also tried a start with parallel moments and one with mixed signs. No moment of 0.1 μB stayed that lowers the cell by 3 meV, so the final runs start with no spin. r²SCAN was also searched again with its final run's settings, from parallel and mixed moments, and the lowest settled state is taken if it's over 3 meV lower, in that method alone and with no further relaxation. A gain of under 30 meV must also pass 3 meV on denser k-points. We also relaxed it once more from the start that gave r²SCAN's second state, but that didn't end clearly lower, so it isn't used.", "tests": "Our sums gave free electrons' exact conductance within 1% in one, two and three dimensions, but they can miscount at a node or a small gap, usually upwards, unless the mesh there is very fine. Several metals' bulk conductances are within about 1% of those that a second code, our DFT code, gave by another method, and CoSi's and CuAl2's within 3%. A finer mesh moved most tested bulks' by at most about 1%. In six wires, of Cu, Ru, Mo, NiAl, CoSi and NbAs, a cutoff of 600 eV, 5 Å more vacuum or denser k-points in the self-consistent run moved r²SCAN's conductance by at most 1.3%, its excess energy by 0.2% and its work function by 0.09 eV (2%). Two other settings matter more. ", "lab_check": "The conductance hasn't been checked against measurements. The work functions missed our check, on 24 clean faces of ten elements, in films of 1.5 nm or more, against Derry, Kern and Worth's recommended values (as arXiv:1902.07811 quotes them). On average r²SCAN's were 0.28 eV (5.9%) off, PBEsol's 0.20 eV (4.2%) and RPBE's 0.41 eV (8.7%), mostly too low, where our mark was 5%. Their changes between faces were 38 to 43% off, against a mark of 35%, though about 89% had the right sign.", "doubts": ["Some of these results are doubtful; see the notes after them."], "results": {"r²SCAN": {"ballistic_conductance_along": {"[100]": {"in_quanta_of_2e2_over_h": 6.38, "per_area_of_the_cross_section_per_fOhm_m2": 0.75, "the_bulk's_per_fOhm_m2": 0.488, "over_the_bulk's": 1.54, "quanta_with_the_chemical_potential_shifted_by_eV": {"-0.2": 7.7, "-0.1": 6.12, "+0.1": 6.95, "+0.2": 6.52}, "conductivity_over_the_bulk's_if_all_states_had_one_lifetime": 1.16}}, "density_of_states_at_the_chemical_potential_per_eV_and_atom_of_the_conductor": 0.429, "the_bulk's_density_of_states": 0.234, "work_function_eV": 4.24, "excess_energy_eV_per_atom": 0.958, "excess_energy_per_nominal_surface_J_m2": 2.6, "another_state_of_the_spins": {"from": "larger starting moments", "the_cell's_energy_over_the_state_above_eV": -0.003, "moments_muB": {"least": -0.01, "most": 0.12, "sum": 0.2}, "check": "With k-points that span 150 Å, starting from larger moments lowered the cell by 2.79 meV at best, perhaps in another state. That is under 3 meV, so the relaxation's own state is kept.", "conductance_per_area_per_fOhm_m2": {"[100]": 0.763}}}, "PBEsol": {"lengths_scaled_by": 0.9988, "ballistic_conductance_along": {"[100]": {"in_quanta_of_2e2_over_h": 6.17, "per_area_of_the_cross_section_per_fOhm_m2": 0.727, "the_bulk's_per_fOhm_m2": 0.493, "over_the_bulk's": 1.48, "quanta_with_the_chemical_potential_shifted_by_eV": {"-0.2": 8.19, "-0.1": 6.74, "+0.1": 6.8, "+0.2": 6.15}, "conductivity_over_the_bulk's_if_all_states_had_one_lifetime": 1.11}}, "density_of_states_at_the_chemical_potential_per_eV_and_atom_of_the_conductor": 0.424, "the_bulk's_density_of_states": 0.255, "work_function_eV": 4.27, "excess_energy_eV_per_atom": 0.972, "excess_energy_per_nominal_surface_J_m2": 2.65}, "RPBE": {"lengths_scaled_by": 1.0128, "ballistic_conductance_along": {"[100]": {"in_quanta_of_2e2_over_h": 6.28, "per_area_of_the_cross_section_per_fOhm_m2": 0.72, "the_bulk's_per_fOhm_m2": 0.478, "over_the_bulk's": 1.51, "quanta_with_the_chemical_potential_shifted_by_eV": {"-0.2": 7.7, "-0.1": 6.42, "+0.1": 6.86, "+0.2": 6.1}, "conductivity_over_the_bulk's_if_all_states_had_one_lifetime": 1.13}}, "density_of_states_at_the_chemical_potential_per_eV_and_atom_of_the_conductor": 0.463, "the_bulk's_density_of_states": 0.265, "work_function_eV": 4.11, "excess_energy_eV_per_atom": 0.822, "excess_energy_per_nominal_surface_J_m2": 2.18}, "PBEsol+SOC": {"lengths_scaled_by": 0.9988, "ballistic_conductance_along": {"[100]": {"in_quanta_of_2e2_over_h": 6.22, "per_area_of_the_cross_section_per_fOhm_m2": 0.733, "the_bulk's_per_fOhm_m2": 0.491, "over_the_bulk's": 1.49, "quanta_with_the_chemical_potential_shifted_by_eV": {"-0.2": 7.65, "-0.1": 6.45, "+0.1": 6.82, "+0.2": 6.14}, "conductivity_over_the_bulk's_if_all_states_had_one_lifetime": 1.12}}, "density_of_states_at_the_chemical_potential_per_eV_and_atom_of_the_conductor": 0.444, "the_bulk's_density_of_states": 0.257}}, "agreement_on_the_conductance_per_area": {"[100]": {"range_across_methods_as_percent_of_their_mean": 4, "it_is": "above the bulk's in every method"}}, "inside_the_wire": {"about": "In r²SCAN. The shares of the conductance along [100] weigh each state by its projections on the atoms' spheres, which favour d orbitals.", "a_bond_joins_atoms_of_the_ideal_cut_within_A": 3.18, "percent_of_the_bulk's_bonds_lost": 28, "mean_change_in_a_bond's_length_percent": -1.0, "widest_distance_across_between_nuclei_A": 8.2, "percent_of_atoms_that_lost_a_bond": 80, "percent_of_the_conductance_on_those": 90}, "structure_in_r²SCAN": {"repeat_A": [[3.076, 0.0, 0.0]], "currents'_directions": {"[100]": [1.0, 0.0, 0.0]}, "atoms_A": [["Al", 0.0, 4.648, 7.144], ["Ru", 1.538, 6.083, 8.76], ["Al", 0.0, 4.472, 9.976], ["Ru", 1.538, 2.976, 8.586], ["Ru", 1.538, 6.102, 5.653], ["Al", 0.0, 7.448, 7.058], ["Al", 0.0, 7.885, 9.706], ["Ru", 1.538, 3.227, 5.574], ["Al", 1.538, 6.098, 11.411], ["Al", 0.0, 1.869, 6.903], ["Al", 1.538, 2.885, 11.64], ["Al", 0.0, 1.563, 9.882], ["Al", 0.0, 4.708, 4.314], ["Ru", 1.538, 8.969, 8.195], ["Ru", 0.0, 4.567, 12.502]]}, "notes_on_the_results": {"doubts": ["In r²SCAN two starts ended in different states of the spins. "]}, "run_times": ["r²SCAN relaxation of a bulk crystal, in VASP, 2 runs (5 atoms): 352 to 888 s each on 16 vCPUs (Intel Xeon).", "r²SCAN bands of a bulk crystal, in VASP (5 atoms): 6,323 s on 32 vCPUs (AMD EPYC).", "PBEsol relaxation of a bulk crystal, in VASP, 2 runs (5 atoms): 86 to 304 s each on 16 vCPUs (AMD EPYC, Intel Xeon).", "PBEsol bands of a bulk crystal, in VASP (5 atoms): 2,374 s on 32 vCPUs (AMD EPYC).", "RPBE relaxation of a bulk crystal, in VASP, 2 runs (5 atoms): 254 to 398 s each on 16 vCPUs (AMD EPYC).", "RPBE bands of a bulk crystal, in VASP (5 atoms): 2,535 s on 32 vCPUs (AMD EPYC).", "PBEsol bands with spin–orbit coupling of a bulk crystal, in VASP (5 atoms): 25,404 s on 32 vCPUs (AMD EPYC).", "PBEsol relaxation of a wire, in VASP, 2 runs (15 atoms): 124 to 181 s each on 32 vCPUs (AMD EPYC).", "r²SCAN relaxation of a wire, in VASP (15 atoms): 356 s on 32 vCPUs (AMD EPYC).", "r²SCAN single point of a wire, in VASP, 7 runs (15 atoms): 255 to 1,129 s each on 32 vCPUs (AMD EPYC, Intel Xeon).", "r²SCAN bands of a wire, in VASP, 2 runs (15 atoms): 639 to 1,842 s each on 32 vCPUs (AMD EPYC).", "r²SCAN single point of a bulk crystal, in VASP (5 atoms): 1,617 s on 16 vCPUs (Intel Xeon).", "PBEsol bands of a wire, in VASP (15 atoms): 305 s on 32 vCPUs (AMD EPYC).", "PBEsol single point of a bulk crystal, in VASP (5 atoms): 467 s on 16 vCPUs (Intel Xeon).", "RPBE bands of a wire, in VASP (15 atoms): 301 s on 32 vCPUs (AMD EPYC).", "RPBE single point of a bulk crystal, in VASP (5 atoms): 1,191 s on 16 vCPUs (Intel Xeon).", "PBEsol bands with spin–orbit coupling of a wire, in VASP (15 atoms): 1,045 s on 32 vCPUs (Intel Xeon).", "r²SCAN relaxation and then bands of a wire, in VASP (15 atoms): 3,161 s on 32 vCPUs (AMD EPYC)."]}